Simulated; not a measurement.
{"property": "XPS core-level shifts at a defect", "host": "monoclinic ZrO₂", "formula": "ZrO2", "space_group": "P2_1/c", "defect": "Li on a site of Zr", "symbol": "Li_Zr(-3)", "charge": -3, "series": ["Core-level shifts of the host's atoms around a guest on a site of Zr in monoclinic ZrO₂"], "method": "Every value is calculated by DFT, and not measured, in the plane-wave PAW program VASP 6.6.1. The cell has 144 sites, on a lattice from r²SCAN in our DFT code, with one mean-value k-point, a cutoff of 410 eV and the PAW files Li_GW, O and Zr_sv. The start is the lowest state of this charge in an earlier search of many sites, shapes and spins, in r²SCAN and HSE06. Its relaxation is in the meta-GGA r²SCAN, as a closed shell. That state's bonds, charges and core levels are used to choose at most three atoms, within 5.5 Å of the defect. On that structure, r²SCAN, the screened hybrid HSE06 and the GGA PBEsol give each one's binding energy as the difference of two total energies (ΔSCF), without and with a whole core hole. Its electron leaves the cell, the valence electrons relax, and the atoms and the other core electrons are held. The hole has no spin, and there is no spin–orbit coupling. Such an energy holds a constant of the PAW file, so only its shift is given, from a reference in the same supercell. Our own code aligns each cell with the perfect one by its far atoms' core levels, and takes out the potential of a charged defect's images, as Kumagai and Oba's point charges (Phys. Rev. B 89, 195205) in the crystal's calculated static permittivity. Bader charges are from critic2, with the smooth valence density summed in the whole density's basins, so they can differ from all-electron ones. The warm-ups start from neutral atoms' density, which in a charged cell draws a harmless warning from VASP's mixer (BRMIX).", "definitions": "A positive shift is to a higher binding energy. It's that between two peaks of one sample, with one Fermi level, in the limit of few defects. A defect that moves the Fermi level also moves all the peaks together, which isn't counted. A charged defect's own potential is counted, with no screening by free carriers or by a nearby defect of the other sign. The initial-state part is from the Kohn–Sham core level in the ground state, and the screening part is the rest, which is negative where the electrons screen the hole better than at the reference. The final state is the one that an SCF with a closed shell reached, and there are no satellites, widths or intensities. Few atoms lie beside a dilute defect, so a shift doesn't show that its peak could be seen. A small v is a vacancy.", "lab_check": "This method missed its lab check, whose mark was a mean miss of 25%. On 36 shifts of a host's atom with one or two known bonds changed, r²SCAN's mean miss was 0.63 eV, or 56% of the measured shifts' mean size (59% in HSE06 and 52% in PBEsol). Of the 34 that were measured at 0.3 eV or more, it gave 33 the right sign and 1 almost no shift, but it gave the smaller shift of Si–H in silicon the wrong sign. All are lines of O, C, Si, Ge or As, so no metal's line was checked, and none was measured at a lone defect in a bulk crystal. They are of the same bond at a surface, at an interface or in a film, where its strain, screening and charge differ. Our shift was too large in 13 of the 14 where our defect was charged (mostly O–H), and too small in 15 of the 22 where it was neutral. On 6 shifts between two forms of a guest, mostly in heavily doped or implanted samples, r²SCAN's mean miss was 2.55 eV (89%), with every sign right. Most of that miss is from two shifts in SiO₂ between forms of opposite charge, which it made about 2.5 times too large.", "known_error": "In our tests in r²SCAN, a cell about twice as large moved 35 shifts at 16 charged defects by a mean 0.02 eV (1.5% of their mean size) and at most 0.08, and 12 shifts at 6 neutral ones by a mean 0.04 eV (6%) and at most 0.15, at a deep defect in silicon. A cutoff of 600 eV with harder PAW files for the light elements moved 20 shifts by a mean 0.01 eV (0.7%). Like atoms' core levels in the perfect cells differ by up to 0.04 eV, and mostly by under 0.01, so a shift of under 0.1 eV means little. Searching 47 defects again, with three times the random moves, found a state that was over 0.1 eV lower at 5 of their 154 stable charges (3%), all in oxides.", "notes": ["Li's own line isn't given, as this defect is the reference for Li's other forms in this crystal."], "lines": [{"line": "O 1s", "atom": "O3", "which": "the O whose bonds the defect changes most, or one of several such, which is on or near a site of its own, 2.0 Å from the nearest part of the defect", "neighbours_in_r²SCAN": "2 Zr at 1.97 to 2.05 Å and 1 Li at 2.02 Å", "Bader_charge_in_r²SCAN_e": -1.27, "against": "the line of O on the same kind of site in the perfect crystal", "shift_eV": {"r²SCAN": -1.14, "HSE06": -1.2, "PBEsol": -1.11}, "shift_from_the_mean_line_of_all_its_sites_eV": {"r²SCAN": -1.36, "HSE06": -1.45, "PBEsol": -1.33}, "agreement_between_methods": "The three methods agree on the sign. They span 0.09 eV, or 8% of their mean size.", "parts_in_r²SCAN_eV": {"initial_state": -1.12, "screening": -0.02}, "alignment_and_images_included_in_r²SCAN_eV": -0.63, "reference_sites_in_r²SCAN": [{"share": 0.5, "neighbours": "4 Zr at 2.15 to 2.27 Å", "Bader_charge_e": -1.36, "shift_from_the_mean_eV": 0.22}, {"is_this_atom's": true, "share": 0.5, "neighbours": "3 Zr at 2.05 to 2.16 Å", "Bader_charge_e": -1.3, "shift_from_the_mean_eV": -0.22}]}, {"line": "Zr 3d", "atom": "Zr17", "which": "of the Zr at and around the defect, the one with the largest initial-state shift, which is on or near a site of its own, 3.7 Å from the nearest part of the defect", "neighbours_in_r²SCAN": "7 O at 1.95 to 2.34 Å", "Bader_charge_in_r²SCAN_e": 2.62, "against": "the line of Zr in the perfect crystal", "shift_eV": {"r²SCAN": -0.74, "HSE06": -0.77, "PBEsol": -0.71}, "agreement_between_methods": "The three methods agree on the sign. They span 0.06 eV, or 8% of their mean size.", "parts_in_r²SCAN_eV": {"initial_state": -0.76, "screening": 0.02}, "alignment_and_images_included_in_r²SCAN_eV": -0.61, "reference_sites_in_r²SCAN": [{"neighbours": "7 O at 2.05 to 2.27 Å", "Bader_charge_e": 2.66}]}], "structure_in_r²SCAN": {"shape": "One Li lies on a 7-fold site of Zr, with 6 O at 1.95 to 2.50 Å.", "largest_force_eV_per_Å": 0.04, "triplet_above_the_closed_shell_at_this_structure_and_k_point_eV": 4.21, "nearest_and_most_shifted_atoms": {"columns": "atom, x, y and z (Å from the defect's middle), Bader charge (e), and initial-state shift (eV; O 1s and Zr 3d) from its own site in the perfect crystal, or for one of the defect's own atoms from its reference", "rows": ["Li1 0.000 0.000 0.000 +0.89 –", "O2 -1.582 -1.114 -0.256 -1.27 -1.08", "O3 -0.959 1.590 0.803 -1.27 -1.12", "O4 -0.554 0.718 -1.938 -1.27 -0.99", "O5 0.934 -1.527 1.560 -1.32 -1.02", "O6 1.404 -1.631 -1.201 -1.31 -0.86", "O7 1.934 1.212 -1.030 -1.34 -1.09", "O8 1.492 1.174 1.815 -1.33 -1.05", "Zr9 -2.182 -0.412 -2.087 +2.64 -0.74", "Zr10 0.656 2.149 -2.533 +2.63 -0.73", "Zr11 -0.203 2.145 2.627 +2.64 -0.70", "Zr12 2.412 -2.535 0.482 +2.65 -0.59", "Zr13 2.401 2.554 0.462 +2.66 -0.60", "Zr14 2.836 -0.401 -2.110 +2.66 -0.57", "O15 -1.055 -1.944 -2.878 -1.31 -0.49", "O16 -1.952 -1.944 2.420 -1.31 -0.43", "Zr17 -2.673 -2.560 0.466 +2.62 -0.76"]}, "primitive_cell_Å": ["5.1534 0.0000 -0.0098", "0.0000 5.2249 0.0000", "-0.8617 0.0000 5.2606"], "supercell_matrix": [[-1, -2, -1], [1, -2, 1], [-2, 1, 1]], "nearest_image_Å": 12.5}, "run_times": ["r²SCAN relaxation in VASP, with core levels and a triplet's single point (144 atoms): 2,663 s on 16 vCPUs (AMD EPYC).", "r²SCAN relaxation of the perfect cell in VASP, with core levels and Bader charges (144 atoms): 405 s on 16 vCPUs (AMD EPYC).", "r²SCAN single point in VASP, and its Bader charges in critic2, 2 runs (144 atoms): 244 to 312 s each on 16 vCPUs (AMD EPYC, Intel Xeon).", "r²SCAN single points without a core hole and with each, in VASP, from a semilocal warm-up, 3 runs (144 atoms): 577 to 674 s each on 16 vCPUs (AMD EPYC, Intel Xeon).", "HSE06 single point without a core hole, in VASP, from a semilocal warm-up, 2 runs (144 atoms): 1,181 to 1,351 s each on 16 vCPUs (AMD EPYC).", "HSE06 single point with a core hole, in VASP, from a semilocal warm-up, 5 runs (144 atoms): 1,076 to 1,271 s each on 16 vCPUs (AMD EPYC).", "PBEsol single points without a core hole and with each, in VASP, from a semilocal warm-up, 3 runs (144 atoms): 239 to 523 s each on 16 vCPUs (AMD EPYC).", "PBEsol single point without a core hole, in VASP, from a semilocal warm-up (144 atoms): 140 s on 16 vCPUs (AMD EPYC)."]}